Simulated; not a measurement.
{"formula": "RbCrPuO6", "space_group": "P2_1", "property": "effective masses", "method": {"name": "r²SCAN without spin–orbit coupling or phonons, as the bare bands' conductivity masses, averaged over each edge's carriers at 300 K", "program": "The DFT code and BoltzTraP2 26.3.1"}, "notes": ["A carrier's mass is the harmonic mean over directions.", "The distance to the next band is the least at one k-point, among the states within 0.1 eV of the edge.", "A density-of-states mass is that of one band with both spins which would hold as many carriers.", "The moments are held in their order, which a real crystal may have lost at 300 K. Another order, even of nearly the same energy, can halve or double a heavy mass.", "Values are capped at 50 mₑ. A heavier mass is only rough, and the interpolation's noise can make it far too light.", "In reality an actinide's 5f bands are much changed by spin–orbit coupling and by correlation, which are left out, so the figures for any edge that is made of them are only a rough guide.", "Coordinates of k are in the reciprocal axes of the conventional cell.", "The remaining notes are on the crystal's structure and ground state.", "A partly filled 5f shell has several states in r²SCAN, and a calculation can end in one that is up to 0.1 eV per atom above the lowest, with another gap and another ranking of the magnetic orders. An order of the 5f electrons can distort a crystal far more here than it really does: in our tests it strained a cubic one by 3.5%.", "r²SCAN puts the filled 5f levels of plutonium too high and the empty ones too low, so the real gap may be much wider than r²SCAN's, as it was by 1.5 to 2 eV in our tests of three dioxides.", "With spin–orbit coupling a gap in r²SCAN is usually too narrow, so it needn't be nearer the real one than the gap without.", "r²SCAN can choose the wrong magnetic order, or give one to a crystal that really has none."], "caution": "Some of these results are doubtful; see the notes after them.", "structure": {"cell": {"a": 6.463, "b": 11.687, "c": 9.001, "beta": 98.43}, "sites": [["Rb", "2a", 0.0188, 0, 0.3569], ["Rb", "2a", 0.0361, 0.557, 0.1546], ["Cr", "2a", 0.4654, 0.1049, 0.6275], ["Cr", "2a", 0.4863, 0.556, 0.8496], ["Pu", "2a", 0.4194, 0.3041, 0.9398], ["Pu", "2a", 0.4729, 0.8293, 0.6535], ["O", "2a", 0.1798, 0.291, 0.8124], ["O", "2a", 0.2538, 0.8197, 0.5096], ["O", "2a", 0.2904, 0.0188, 0.6822], ["O", "2a", 0.3024, 0.3377, 0.1983], ["O", "2a", 0.3156, 0.5045, 0.9511], ["O", "2a", 0.3257, 0.1252, 0.044], ["O", "2a", 0.3435, 0.8203, 0.9253], ["O", "2a", 0.3586, 0.1878, 0.4888], ["O", "2a", 0.3656, 0.5141, 0.4264], ["O", "2a", 0.3675, 0.6396, 0.7188], ["O", "2a", 0.4205, 0.9418, 0.2219], ["O", "2a", 0.4225, 0.6809, 0.229]], "relaxed_in": "r²SCAN", "starting_structure": "a calculated one from the Alexandria database"}, "values": {"electron_mass_mₑ": 11, "electron_masses_by_direction_mₑ": {"along b": 5.2, "at 22° from a": 19, "at 8° from [101]": 30}, "electron_density_of_states_mass_mₑ": 6.6, "effective_density_of_conduction_states_at_300_K_per_cm3": 4.2e+20, "conduction_bottom_at": "Γ", "distance_to_the_next_conduction_band_of_its_spin_eV": 0.0, "distance_to_the_conduction_bottom_of_the_other_spin_eV": 0.02, "hole_mass_mₑ": "over 50", "hole_masses_by_direction_mₑ": {"along b": "over 50", "at 4° from c": "over 50", "at 4° from the normal to the bc plane": "over 50"}, "hole_density_of_states_mass_mₑ": 28, "effective_density_of_valence_states_at_300_K_per_cm3": 3.7e+21, "valence_top_at": "zone-boundary point k = (0.5, 0.5, −0.5)", "distance_to_the_next_valence_band_of_its_spin_eV": 0.0, "distance_to_the_valence_top_of_the_other_spin_eV": 0.1}, "ground_state": {"method": "r²SCAN", "program": "dft", "energy_above_hull_meV_per_atom": 21, "magnetic_order": "ferrimagnetic", "kind_of_order_is_decided_in_this_method": false}, "notes_on_the_results": {"notes": ["The valence band comes within 0.02 eV of its top at Γ too.", "Holes, whose edge lies at the zone-boundary point k = (0.5, 0.5, −0.5): 170 mₑ along b, 3300 at 4° from c and 9600 at 4° from the normal to the bc plane, with a harmonic mean of 480. Their band comes within 0.02 eV of that edge at Γ, where the gap counts as direct. Their density-of-states mass, that of one band with both spins which would hold as many carriers as all their valleys do, is 27.8 mₑ. Two bands of one spin meet at the edge, to within 5 meV. The other spin's edge lies about 0.10 eV lower.", "The gap of these bands, 1.22 eV, is well under HSE06's, 3.06, so their edges may be other states than the real ones, or have other shapes.", "The interpolation failed our checks on a uniform k-mesh of 84 points, so these masses are from one of 210, with any finer points near the band edges.", "A check of the slopes at some points suggests that the interpolation makes the holes about 11% too heavy.", "The remaining notes are on the crystal's structure and ground state.", "The crystal's relaxation began in space group C2 with 9 atoms in the primitive cell, and didn't keep that symmetry.", "The ground state's moments on plutonium are the spins alone, without the orbital moments that spin–orbit coupling brings. The real moments on plutonium, and their order, may be quite different, or they may vanish.", "Its opposed Pu moments are equal, as in an antiferromagnet, and it counts as ferrimagnetic only because no symmetry relates their sites.", "Against the structure on which the magnetic orders were first compared, the lowest one's relaxation strains the crystal by up to 22.5% and shifts atoms by up to 1.42 Å.", "The ground state's band edges weren't searched for again with spin–orbit coupling, so its gap with that may be too wide."], "on_the_method": {"known_error": "We have no test on magnets or on bands as narrow as its electrons' and holes', whose masses depend strongly on the functional, and whose real carriers often hop as small polarons."}}, "run_times": {"this_property": ["r²SCAN single point with band energies, 13 runs (36 atoms, 96 k-points, spin-polarised): from 9.1 min (bands at 30 k-points) to 41 min (bands at 320 k-points) on 16 vCPUs (Intel Xeon), summing to 4.7 h.", "BoltzTraP2, band interpolation and Boltzmann transport, 2 runs (36 atoms, 28 bands): 7 s (205 irreducible k-points) and 11 s (884 irreducible k-points) on 4 vCPUs (Intel Xeon).", "Together these used 74 vCPU-hours."]}}